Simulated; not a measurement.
{"formula": "FeRh", "space_group": "Pm-3m", "property": "Bader charges", "method": {"name": "r²SCAN, with Bader's analysis of the density", "program": "our DFT code", "known_error": "In our tests on over 100 crystals, our DFT code's and VASP's mean charges of an element differed by 0.01 e in the median, and by about 0.3 e at most, in perchlorates, where our DFT code's match a calculation with all the electrons."}, "notes": ["A Bader charge is not an oxidation state: in a salt it's usually smaller, and in an alloy it also counts how the atoms share the space.", "Our own script averages the atoms' charges, and gives any maximum of the density on a bond between two like atoms of a non-metal or metalloid to those atoms.", "Electrons between the atoms, as in an electride, count as an atom's unless the density has a maximum there.", "The remaining notes are on the crystal's structure and ground state.", "r²SCAN can give a metal moments that are too large, or that the real one lacks, and can choose the wrong order."], "caution": "The crystal's structure or ground state is in some doubt; see the notes after the results.", "values": {"mean_charges_e": {"Fe": 0.67, "Rh": -0.67}, "mean_basin_volumes_Å3": {"Fe": 10.3, "Rh": 16.5}}, "structure": {"cell": {"a": 2.992}, "sites": [["Fe", "1a", 0, 0, 0], ["Rh", "1b", 0.5, 0.5, 0.5]], "relaxed_in": "r²SCAN", "starting_structure": "a measured one from the Crystallography Open Database"}, "ground_state": {"method": "r²SCAN", "program": "our DFT code", "energy_above_hull_meV_per_atom": 0, "magnetic_order": "ferromagnetic"}, "notes_on_the_results": {"notes": ["The remaining notes are on the crystal's structure and ground state.", "The ground state leaves out spin–orbit coupling, which is strong on Rh, and can change or remove the moments, and with them the order and any gap."]}, "run_times": {"this_property": ["Our DFT code, r²SCAN single point with Bader charges (2 atoms, 8,788 k-points, spin-polarised): 18 s on 4 vCPUs (Intel Xeon)."]}}